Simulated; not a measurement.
{"formula": "KZnB3O6", "space_group": "P-1", "property": "band gap", "method": {"name": "HSE06, without phonons or spin–orbit coupling, but for the values that name the coupling", "program": "dft"}, "notes": ["HSE06's band edges were sought on its k-mesh, at points where the ground state's bands lie at or near their edges, and where its own levels pointed to a narrower gap. So a place that symmetry doesn't fix is usually taken from those bands, and is only rough.", "Coordinates of k are in the reciprocal axes of the conventional cell."], "structure": {"cell": {"a": 6.737, "b": 6.927, "c": 7.058, "alpha": 63.16, "beta": 72.05, "gamma": 68.97}, "sites": [["K", "2i", 0.2413, 0.2049, 0.4212], ["Zn", "2i", 0.1733, 0.8522, 0.1284], ["B", "2i", 0.2033, 0.3165, 0.8331], ["B", "2i", 0.2555, 0.6805, 0.5662], ["B", "2i", 0.4039, 0.5055, 0.9057], ["O", "2i", 0.1292, 0.1389, 0.8815], ["O", "2i", 0.1761, 0.4931, 0.6342], ["O", "2i", 0.2198, 0.8513, 0.3798], ["O", "2i", 0.3032, 0.3276, 0.9675], ["O", "2i", 0.3585, 0.5832, 0.0841], ["O", "2i", 0.3617, 0.6862, 0.7013]], "relaxed_in": "r²SCAN", "starting_structure": "a measured one from the Crystallography Open Database"}, "values": {"band_gap_eV": 6.41, "gap_type": "indirect", "valence_top_at": "near k = (0.2, 0.46, −0.15)", "conduction_bottom_at": "Γ", "least_direct_gap_eV": 6.57, "least_direct_gap_at": "Γ", "band_gap_with_spin_orbit_eV": 6.41}, "ground_state": {"method": "r²SCAN", "program": "dft", "energy_above_hull_meV_per_atom": 6, "band_gap_eV": 5.13, "magnetic_order": "none"}, "notes_on_the_results": {"notes": ["Spin–orbit coupling doesn't change the gap in r²SCAN on this structure, and so is taken not to change HSE06's."], "on_the_method": {"known_error": "In our tests on 19 crystals other than halides to which it gave over 6 eV, HSE06 missed the measured gap, mostly an edge of absorption, by 0.65 eV on average, and was usually too narrow."}}, "run_times": {"this_property": ["HSE06 single point with band energies (22 atoms, 3×3×3 k-mesh, bands at 8 k-points): 31 s on 16 vCPUs (AMD EPYC).", "r²SCAN+SOC single point with band energies (22 atoms, 48 k-points, with a search for the band edges over many further k-points): 22 s on 16 vCPUs (AMD EPYC).", "Together these used 14 vCPU-minutes.", "Of these, the runs added for a study of the band edges with spin–orbit coupling (methods run: r²SCAN+SOC) used 5.9 vCPU-minutes.", "A calculation may also rest on runs that weren't added for it."]}}